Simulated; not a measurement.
{"series": "Core levels after adsorption of chlorinating gases on bare Cu(111)", "what_changes": "the gas", "about": "These values are gathered from the members' own records, and the series may have further members that aren't given here. A pair of members is compared in the methods that have both. The methods disagree on it if two put it in opposite orders, each by more than any stated margin, and it's otherwise too close to tell if one is within that margin. Signs are counted likewise. A percentage is null where the mean size is within the margin. Agreement between methods doesn't show that they're right.", "quantities": [{"quantity": "shift of the named atom's line from the free molecule's, in eV", "methods_and_checks": ["Plane-wave PAW DFT in VASP 6.6.1, as the difference of total energies with and without a core hole, corrected on a surface for the hole's periodic images. Each functional takes the same structure, which r²SCAN+rVV10 in our DFT code relaxed, mostly from a learned potential's proposal. Each element's binding energies are tied to one measured line, so the functionals' agreement on their size shows little, and it's their changes between members that test them. The runs have a frozen core, and on our test molecules r²SCAN's 2p shifts of Al, Si, P and S were on average 6 to 7% larger than all-electron PySCF's, by up to 0.6 eV, and some metals' were off by as large a share or more. A small shift whose initial- and final-state parts nearly cancel can be off by a larger one. A member with unlike atoms of an element gives the sort that its note names. Unless the quantity names an element, that atom can be of another element from one member to the next, as the one that binds comes first. Outside metals each face has its own zero, its vacuum level, so a change of binding energy between faces includes that of their potentials, and spectra wouldn't show it as it stands. Members can differ in their site and coverage, and their own records have the known errors."], "members": [{"member": "BCl3", "note": "1s of B in BCl3, bonded to 3 Cl, and to 3 Cu of the surface; counted from free BCl3's B bonded to 3 Cl; its sort is unchecked against measurements", "r²SCAN": -3.69, "RPBE": -3.63, "PBEsol": -3.34}, {"member": "CCl4", "note": "2p3/2 of Cl in CCl4, bonded to C, and to Cu of the surface; counted from free CCl4's Cl bonded to C; its sort is unchecked against measurements", "r²SCAN": -2.1, "RPBE": -2.28, "PBEsol": -2.02}], "agreement": {"margin": 0.1, "all methods": {"on_each_member's_sign": {"agree": 2, "disagree": 0}, "on_each_pair's_order": {"agree": 1, "disagree": 0}}, "RPBE against r²SCAN": {"on_each_member's_sign": {"agree": 2, "disagree": 0}, "on_each_pair's_order": {"agree": 1, "disagree": 0}, "mean_difference": -0.06, "mean_absolute_difference_as_percent_of_the_mean_size": 4.1, "mean_absolute_difference_in_changes_between_members_as_percent_of_their_mean_size": 15.1}, "PBEsol against r²SCAN": {"on_each_member's_sign": {"agree": 2, "disagree": 0}, "on_each_pair's_order": {"agree": 1, "disagree": 0}, "mean_difference": 0.215, "mean_absolute_difference_as_percent_of_the_mean_size": 7.4, "mean_absolute_difference_in_changes_between_members_as_percent_of_their_mean_size": 17.0}}}, {"quantity": "Cl 2p3/2 binding energy from the Fermi level, in eV", "methods_and_checks": ["Plane-wave PAW DFT in VASP 6.6.1, as the difference of total energies with and without a core hole, corrected on a surface for the hole's periodic images. Each functional takes the same structure, which r²SCAN+rVV10 in our DFT code relaxed, mostly from a learned potential's proposal. Each element's binding energies are tied to one measured line, so the functionals' agreement on their size shows little, and it's their changes between members that test them. The runs have a frozen core, and on our test molecules r²SCAN's 2p shifts of Al, Si, P and S were on average 6 to 7% larger than all-electron PySCF's, by up to 0.6 eV, and some metals' were off by as large a share or more. A small shift whose initial- and final-state parts nearly cancel can be off by a larger one. A member with unlike atoms of an element gives the sort that its note names. Unless the quantity names an element, that atom can be of another element from one member to the next, as the one that binds comes first. Outside metals each face has its own zero, its vacuum level, so a change of binding energy between faces includes that of their potentials, and spectra wouldn't show it as it stands. Members can differ in their site and coverage, and their own records have the known errors."], "members": [{"member": "BCl3", "note": "2p3/2 of Cl in BCl3, bonded to B, and to Cu of the surface; its sort is unchecked against measurements", "r²SCAN": 199.15, "RPBE": 199.18, "PBEsol": 199.16}, {"member": "CCl4", "note": "2p3/2 of Cl in CCl4, bonded to C, and to Cu of the surface; its sort is unchecked against measurements", "r²SCAN": 199.91, "RPBE": 199.87, "PBEsol": 199.91}], "agreement": {"margin": 0.1, "all methods": {"on_each_member's_sign": {"agree": 2, "disagree": 0}, "on_each_pair's_order": {"agree": 1, "disagree": 0}}, "RPBE against r²SCAN": {"on_each_member's_sign": {"agree": 2, "disagree": 0}, "on_each_pair's_order": {"agree": 1, "disagree": 0}, "mean_difference": -0.005, "mean_absolute_difference_as_percent_of_the_mean_size": 0.0, "mean_absolute_difference_in_changes_between_members_as_percent_of_their_mean_size": 9.2}, "PBEsol against r²SCAN": {"on_each_member's_sign": {"agree": 2, "disagree": 0}, "on_each_pair's_order": {"agree": 1, "disagree": 0}, "mean_difference": 0.005, "mean_absolute_difference_as_percent_of_the_mean_size": 0.0, "mean_absolute_difference_in_changes_between_members_as_percent_of_their_mean_size": 1.3}}}, {"quantity": "shift from the substrate's own line, of a surface atom that the species has changed, in eV", "methods_and_checks": ["Plane-wave PAW DFT in VASP 6.6.1, as the difference of total energies with and without a core hole, corrected on a surface for the hole's periodic images. Each functional takes the same structure, which r²SCAN+rVV10 in our DFT code relaxed, mostly from a learned potential's proposal. Each element's binding energies are tied to one measured line, so the functionals' agreement on their size shows little, and it's their changes between members that test them. The runs have a frozen core, and on our test molecules r²SCAN's 2p shifts of Al, Si, P and S were on average 6 to 7% larger than all-electron PySCF's, by up to 0.6 eV, and some metals' were off by as large a share or more. A small shift whose initial- and final-state parts nearly cancel can be off by a larger one. A member with unlike atoms of an element gives the sort that its note names. Unless the quantity names an element, that atom can be of another element from one member to the next, as the one that binds comes first. Outside metals each face has its own zero, its vacuum level, so a change of binding energy between faces includes that of their potentials, and spectra wouldn't show it as it stands. Members can differ in their site and coverage, and their own records have the known errors."], "members": [{"member": "BCl3", "note": "2p3/2 of surface Cu bonded to 9 Cu, and to B and Cl of the species; its sort is unchecked against measurements", "r²SCAN": -0.01, "RPBE": -0.02, "PBEsol": -0.01}, {"member": "CCl4", "note": "2p3/2 of surface Cu bonded to 9 Cu, and to Cl of the species; its sort is unchecked against measurements", "r²SCAN": -0.17, "RPBE": -0.18, "PBEsol": -0.19}], "agreement": {"margin": 0.1, "all methods": {"on_each_member's_sign": {"agree": 1, "disagree": 0, "too_close_to_tell": 1}, "on_each_pair's_order": {"agree": 1, "disagree": 0}}, "RPBE against r²SCAN": {"on_each_member's_sign": {"agree": 1, "disagree": 0, "too_close_to_tell": 1}, "on_each_pair's_order": {"agree": 1, "disagree": 0}, "mean_difference": -0.01, "mean_absolute_difference_as_percent_of_the_mean_size": null, "mean_absolute_difference_in_changes_between_members_as_percent_of_their_mean_size": 0.0}, "PBEsol against r²SCAN": {"on_each_member's_sign": {"agree": 1, "disagree": 0, "too_close_to_tell": 1}, "on_each_pair's_order": {"agree": 1, "disagree": 0}, "mean_difference": -0.01, "mean_absolute_difference_as_percent_of_the_mean_size": null, "mean_absolute_difference_in_changes_between_members_as_percent_of_their_mean_size": 12.5}}}]}